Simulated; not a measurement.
{"material": "amorphous SiO₂/largely crystalline HfO₂ with an oxide layer of 75% Sn and 25% Mo", "family": "dipole layers between amorphous silica and largely crystalline hafnia", "design": {"dopant": "Sn", "codopant": "Mo", "share": 25}, "added_cations_1e14_per_cm2": {"Mo": 1.81, "Sn": 5.44}, "method": "Learned potentials made this structure. NEP89 quenched the two films, and PET-MAD relaxed them, and then, with every mass set to 25 u, melted the middle of the stack at 5000 K, held it at 3200 K for 4.5 ps, cooled it to 1400 K in 9 ps and then to 100 K, and relaxed it. r²SCAN at 500 eV (PAW, Γ point, dipole correction) then relaxed it for up to 12 steps, towards 0.12 eV/Å. Atoms tagged 0 stayed where the potentials put them, and those tagged 2 moved as one body. The undoped stacks' and crystalline oxides' values were calculated beforehand in the DFT code, with the same PAW files. A threshold shift is the vacuum step of a blank, which is the same stack with a layer of HfO₂, less this stack's.", "check_against_measurements": "This method missed its check: for six elements, differences between mean shifts were 0.32 V off, where 0.25 was allowed and predicting no change gives 0.44. That supports a large change's direction, and not its size. The other quantities are unchecked. No measured shift was compared for Mo. No measured shift was compared for Sn.", "limits": "There is no silicon channel, gate metal or fixed charge, and the layer was put at the interface by hand. The potentials have no explicit long-range electrostatics. PET-MAD's energies favour large dipoles more than r²SCAN's do, so it probably exaggerates differences between layers. The slab's free faces can set its gap. The melt's height is fixed by an assumed volume for each oxide, which the added thickness mostly repeats.", "note": "This is one small glass. Its step scatters from glass to glass by 0.6 to 1.2 V, depending on the layer, so only the mean of many is a prediction. A state's shares are as the DFT code divides it among the atoms, and another division would give other shares.", "zero_of_the_shifts": "The blank only adds HfO₂ to HfO₂, which should shift nothing, yet its vacuum step lies 0.26 ± 0.05 V from that of the stack with no layer, for an unknown cause. So the zero of these shifts is unsure by about that much, and those from the blank were mostly more negative than the measured ones. This layer's mean shift is negative from the blank and positive from the stack with no layer, so the calculation doesn't show which way it moves a threshold.", "threshold_shift_of_all_cells_V": {"mean": -0.128, "standard_error": 0.074, "cells": 120, "mean_from_the_stack_with_no_layer": 0.146}, "left_out_of_the_mean_because": "the gap was under 0.2 eV", "r2SCAN": {"vacuum_step_hafnia_less_silica_eV": -3.1, "slab_gap_eV": 0.039, "highest_filled_state_shares": {"Si": 0.05, "O": 0.94, "Hf": 0.0, "Mo": 0.0, "Sn": 0.0}, "lowest_empty_state_shares": {"Si": 0.02, "O": 0.58, "Hf": 0.02, "Mo": 0.04, "Sn": 0.34}, "threshold_shift_V": 1.499, "largest_force_left_eV_per_angstrom": 0.116, "dopants": {"Mo": {"effective_coordination_number": 3.91, "oxygen_bond_angstrom": 1.774, "share_of_its_oxygens_on_Si": 0.12, "share_of_its_oxygens_on_Hf": 0.38}, "Sn": {"effective_coordination_number": 4.52, "oxygen_bond_angstrom": 2.007, "share_of_its_oxygens_on_Si": 0.29, "share_of_its_oxygens_on_Hf": 0.43}}, "Si_O_Si_bridges": 44, "oxygens_on_one_Si": 8, "O_O_bonds": 0}, "structure_from_the_learned_potentials": {"cell_angstrom": [10.5, 10.5, 30.0], "elements": "Si Si Si Si O Si O O O O O O O O Si O Si O O O O Si Si O Si O Si Si O Si O Si O O Si O O Si Si O Si O O O Si O Si O O O O O O O O Si O O O Si O O O O O O Si O O O Si O O O O Hf Hf Hf O O Hf O Hf O Hf O O Hf O O Hf Hf O O Hf Hf O O Hf Hf O O O O Hf O O Hf O Hf O O Hf O O O O O O O Hf O O O O Hf Hf O O O O O Hf Hf O O O O O O O O Hf Hf O O O O O Mo O Sn Sn O O Sn Sn O O O O Sn O O O O O Mo O Sn", "tags": "10110101010010101001100110010000001010010001110011011111001011010101111012222222211112211112212111111122111221212121221211121121221112221212222211111111111111111111111111", "positions_angstrom": [[5.741, 8.385, 12.629], [0.029, 0.477, 6.416], [4.38, 1.121, 11.106], [1.461, 0.956, 10.07], [0.359, 4.674, 5.777], [9.278, 2.338, 11.193], [9.82, 3.483, 7.799], [8.322, 1.154, 11.794], [0.684, 6.24, 7.987], [6.945, 9.258, 11.978], [0.181, 1.954, 5.765], [3.672, 9.9, 8.068], [10.235, 7.427, 10.493], [10.15, 7.222, 5.788], [4.448, 3.842, 9.706], [7.643, 7.976, 5.866], [10.311, 6.176, 9.374], [6.54, 6.491, 7.664], [8.519, 3.264, 5.496], [6.336, 9.902, 7.88], [1.512, 8.289, 12.42], [5.299, 6.483, 8.676], [2.772, 0.63, 7.467], [2.593, 5.368, 18.885], [8.266, 10.052, 11.501], [7.267, 3.893, 7.718], [9.726, 9.904, 8.937], [1.96, 4.962, 11.127], [4.418, 3.445, 8.168], [9.18, 8.419, 6.293], [9.658, 9.838, 5.617], [4.358, 3.107, 6.597], [4.987, 6.878, 5.585], [2.139, 1.494, 8.695], [0.351, 3.665, 13.426], [1.559, 10.446, 6.625], [5.048, 10.484, 10.195], [0.732, 6.16, 6.357], [6.57, 6.749, 6.076], [5.154, 7.967, 9.343], [3.713, 6.039, 6.248], [9.44, 8.628, 7.912], [3.912, 6.239, 7.852], [4.957, 2.58, 10.594], [5.118, 9.564, 8.818], [2.809, 6.328, 11.387], [8.556, 4.02, 8.673], [9.779, 0.637, 7.861], [3.518, 6.898, 13.827], [9.785, 7.099, 13.21], [2.232, 6.563, 5.855], [0.257, 1.89, 10.685], [5.317, 5.244, 9.792], [9.601, 9.415, 12.201], [8.48, 3.165, 10.06], [10.437, 8.033, 12.014], [7.074, 5.351, 5.425], [8.817, 5.601, 8.996], [9.557, 3.257, 12.528], [9.993, 3.36, 6.188], [0.594, 5.086, 10.293], [2.725, 0.943, 11.106], [3.708, 4.437, 5.9], [0.662, 10.033, 9.759], [3.584, 1.677, 6.508], [4.887, 0.979, 12.658], [7.146, 3.866, 6.094], [2.944, 4.032, 10.294], [4.213, 8.562, 12.015], [8.468, 9.924, 9.919], [2.979, 7.582, 12.399], [5.812, 2.971, 5.864], [0.364, 7.601, 16.131], [0.667, 6.615, 24.522], [7.67, 6.614, 24.515], [4.17, 10.496, 23.044], [5.919, 2.66, 24.145], [7.67, 10.498, 23.046], [5.92, 4.131, 22.752], [9.422, 6.659, 22.559], [9.419, 2.66, 24.151], [3.666, 8.943, 16.645], [0.989, 3.948, 19.152], [1.433, 3.107, 17.168], [4.067, 9.334, 18.539], [5.921, 6.658, 22.559], [9.42, 4.131, 22.761], [4.384, 4.208, 19.435], [5.323, 0.645, 18.249], [7.672, 3.866, 16.728], [9.219, 6.085, 20.132], [7.67, 5.245, 23.042], [7.666, 3.808, 24.572], [0.797, 5.211, 20.84], [0.67, 5.247, 23.047], [6.562, 5.624, 17.202], [2.59, 0.064, 18.771], [9.366, 4.018, 19.697], [6.355, 2.241, 17.42], [2.251, 1.074, 20.357], [2.136, 7.872, 18.5], [6.359, 1.733, 15.521], [2.416, 1.411, 22.562], [2.418, 9.384, 22.761], [9.57, 9.186, 20.468], [0.4, 2.012, 19.691], [0.644, 10.402, 20.991], [0.668, 10.498, 23.047], [5.921, 1.408, 22.562], [6.078, 7.138, 20.502], [2.416, 6.662, 22.564], [3.562, 1.821, 15.478], [4.17, 5.246, 23.043], [4.178, 0.241, 20.871], [4.171, 6.612, 24.517], [5.657, 5.867, 19.004], [9.419, 9.382, 22.756], [4.17, 3.805, 24.57], [2.75, 2.968, 19.796], [5.92, 9.38, 22.755], [6.008, 0.833, 20.211], [7.895, 0.305, 20.947], [7.504, 5.475, 20.965], [0.669, 1.365, 24.522], [5.594, 2.747, 20.015], [9.057, 2.144, 20.311], [2.419, 2.66, 24.147], [9.135, 9.613, 18.637], [7.668, 9.056, 24.572], [0.666, 9.058, 24.573], [0.258, 7.594, 20.297], [8.136, 6.628, 18.32], [2.375, 6.761, 20.394], [2.418, 7.91, 24.149], [4.17, 9.055, 24.571], [0.67, 3.808, 24.575], [8.039, 7.878, 20.637], [7.67, 1.365, 24.521], [4.081, 5.476, 20.99], [4.169, 1.363, 24.516], [2.42, 4.132, 22.758], [9.419, 1.411, 22.565], [5.92, 7.908, 24.145], [9.418, 7.909, 24.145], [6.11, 6.769, 12.531], [7.963, 6.143, 15.443], [5.698, 8.79, 14.199], [1.469, 4.438, 12.594], [6.636, 3.901, 13.711], [1.818, 1.974, 15.834], [5.3, 5.826, 15.485], [5.123, 5.396, 13.527], [4.648, 7.765, 15.496], [10.138, 4.492, 14.646], [8.31, 9.039, 15.964], [5.116, 2.257, 14.102], [7.653, 8.609, 17.837], [1.198, 0.472, 16.222], [1.025, 2.391, 14.196], [0.205, 5.594, 18.055], [5.226, 3.888, 17.543], [8.21, 4.25, 14.85], [4.053, 7.942, 20.177], [2.635, 6.074, 16.291], [7.756, 1.785, 18.862], [4.038, 3.794, 13.43], [6.17, 9.009, 19.311], [1.432, 6.73, 17.299], [6.057, 7.668, 17.005], [9.2, 7.622, 15.008]]}, "structure_after_r2SCAN": {"cell_angstrom": [10.5, 10.5, 30.0], "elements": "Si Si Si Si O Si O O O O O O O O Si O Si O O O O Si Si O Si O Si Si O Si O Si O O Si O O Si Si O Si O O O Si O Si O O O O O O O O Si O O O Si O O O O O O Si O O O Si O O O O Hf Hf Hf O O Hf O Hf O Hf O O Hf O O Hf Hf O O Hf Hf O O Hf Hf O O O O Hf O O Hf O Hf O O Hf O O O O O O O Hf O O O O Hf Hf O O O O O Hf Hf O O O O O O O O Hf Hf O O O O O Mo O Sn Sn O O Sn Sn O O O O Sn O O O O O Mo O Sn", "tags": "10110101010010101001100110010000001010010001110011011111001011010101111012222222211112211112212111111122111221212121221211121121221112221212222211111111111111111111111111", "positions_angstrom": [[5.721, 8.47, 12.521], [0.029, 0.477, 6.416], [4.399, 1.093, 11.019], [1.472, 0.952, 10.065], [0.359, 4.674, 5.777], [9.324, 2.376, 11.186], [9.82, 3.483, 7.799], [8.405, 1.194, 11.841], [0.684, 6.24, 7.987], [6.941, 9.378, 11.972], [0.181, 1.954, 5.765], [3.672, 9.9, 8.068], [10.249, 7.48, 10.383], [10.15, 7.222, 5.788], [4.445, 3.847, 9.694], [7.643, 7.976, 5.866], [10.299, 6.185, 9.339], [6.54, 6.491, 7.664], [8.519, 3.264, 5.496], [6.363, 9.804, 7.795], [1.529, 8.349, 12.295], [5.299, 6.483, 8.676], [2.772, 0.63, 7.467], [2.554, 5.471, 18.552], [8.29, 10.104, 11.508], [7.267, 3.893, 7.718], [9.726, 9.904, 8.937], [1.966, 5.026, 11.024], [4.418, 3.445, 8.168], [9.18, 8.419, 6.293], [9.658, 9.838, 5.617], [4.358, 3.107, 6.597], [4.987, 6.878, 5.585], [2.139, 1.494, 8.695], [0.455, 3.757, 13.345], [1.559, 10.446, 6.625], [5.108, 10.51, 10.099], [0.732, 6.16, 6.357], [6.57, 6.749, 6.076], [5.148, 7.963, 9.339], [3.713, 6.039, 6.248], [9.44, 8.628, 7.912], [3.912, 6.239, 7.852], [4.946, 2.591, 10.589], [5.156, 9.544, 8.737], [2.778, 6.427, 11.136], [8.556, 4.02, 8.673], [9.779, 0.637, 7.861], [3.527, 6.871, 13.572], [9.868, 7.007, 13.024], [2.232, 6.563, 5.855], [0.301, 1.919, 10.696], [5.317, 5.243, 9.808], [9.583, 9.381, 12.216], [8.49, 3.171, 10.064], [10.47, 8.048, 11.896], [7.074, 5.351, 5.425], [8.817, 5.601, 8.996], [9.617, 3.349, 12.493], [9.993, 3.36, 6.188], [0.552, 5.089, 10.274], [2.748, 0.906, 11.076], [3.708, 4.437, 5.9], [0.652, 10.041, 9.779], [3.584, 1.677, 6.508], [4.913, 0.93, 12.568], [7.146, 3.866, 6.094], [2.93, 4.04, 10.247], [4.208, 8.638, 11.87], [8.483, 9.972, 9.931], [2.986, 7.633, 12.196], [5.812, 2.971, 5.864], [0.419, 7.648, 15.816], [0.615, 6.694, 24.199], [7.618, 6.694, 24.192], [4.118, 10.575, 22.721], [5.867, 2.739, 23.822], [7.618, 10.577, 22.723], [5.868, 4.21, 22.429], [9.37, 6.738, 22.236], [9.367, 2.739, 23.828], [3.656, 9.03, 16.397], [0.95, 4.024, 18.808], [1.468, 3.11, 16.911], [4.038, 9.457, 18.251], [5.869, 6.738, 22.236], [9.368, 4.21, 22.437], [4.354, 4.278, 19.106], [5.289, 0.718, 17.948], [7.686, 3.907, 16.493], [9.18, 6.166, 19.825], [7.618, 5.325, 22.718], [7.614, 3.887, 24.249], [0.762, 5.287, 20.521], [0.618, 5.327, 22.724], [6.567, 5.656, 16.903], [2.545, 0.19, 18.443], [9.336, 4.1, 19.381], [6.35, 2.31, 17.132], [2.197, 1.171, 20.033], [2.019, 7.988, 18.228], [6.478, 1.768, 15.26], [2.364, 1.49, 22.239], [2.366, 9.463, 22.438], [9.508, 9.264, 20.143], [0.353, 2.101, 19.378], [0.586, 10.49, 20.669], [0.616, 10.577, 22.724], [5.869, 1.487, 22.238], [6.033, 7.212, 20.182], [2.364, 6.741, 22.24], [3.698, 1.901, 15.311], [4.118, 5.326, 22.72], [4.125, 0.316, 20.549], [4.119, 6.692, 24.194], [5.638, 5.913, 18.708], [9.367, 9.461, 22.432], [4.118, 3.884, 24.247], [2.695, 3.068, 19.498], [5.868, 9.459, 22.432], [5.974, 0.903, 19.904], [7.855, 0.378, 20.642], [7.463, 5.545, 20.651], [0.617, 1.444, 24.199], [5.537, 2.814, 19.703], [9.028, 2.243, 20.024], [2.367, 2.739, 23.824], [9.059, 9.687, 18.321], [7.616, 9.136, 24.249], [0.614, 9.137, 24.25], [0.197, 7.672, 19.991], [8.131, 6.713, 18.039], [2.328, 6.833, 20.085], [2.366, 7.989, 23.826], [4.118, 9.134, 24.248], [0.618, 3.887, 24.252], [7.992, 7.958, 20.347], [7.618, 1.444, 24.198], [4.027, 5.544, 20.67], [4.117, 1.442, 24.193], [2.368, 4.212, 22.435], [9.367, 1.49, 22.242], [5.868, 7.988, 23.822], [9.366, 7.988, 23.822], [6.174, 6.879, 12.342], [8.018, 6.146, 15.196], [5.603, 8.791, 14.098], [1.545, 4.582, 12.538], [6.729, 3.937, 13.461], [1.936, 1.97, 15.604], [5.355, 5.825, 15.205], [5.227, 5.429, 13.234], [4.507, 7.695, 15.293], [10.262, 4.501, 14.62], [8.324, 9.076, 15.678], [5.215, 2.317, 13.868], [7.588, 8.671, 17.514], [1.336, 0.442, 15.922], [1.17, 2.431, 13.984], [0.218, 5.653, 17.678], [5.2, 3.938, 17.238], [8.308, 4.249, 14.619], [4.003, 8.007, 19.857], [2.844, 6.335, 16.056], [7.714, 1.865, 18.602], [4.111, 3.844, 13.231], [6.129, 9.096, 19.024], [1.475, 6.814, 17.006], [6.017, 7.682, 16.737], [9.203, 7.654, 14.738]]}, "run_times": ["melt and quench of 2 cells with the learned potential PET-MAD, 64 runs (170 atoms): 3,435 to 5,877 s each on 4 vCPUs (AMD EPYC, Intel Xeon).", "r²SCAN relaxation, 128 runs (170 atoms): 149 to 1,060 s each on 16 vCPUs (AMD EPYC, Intel Xeon).", "HSE06 single point, 3 runs (170 atoms): 478 to 799 s each on 16 vCPUs (AMD EPYC, Intel Xeon)."]}